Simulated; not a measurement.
{"formula": "MgCo6As3P", "space_group": "Amm2", "property": "plasma frequency and Fermi velocity", "method": {"name": "r²SCAN", "program": "The DFT code and BoltzTraP2 26.3.1", "known_error": "In our tests on 28 metals, its plasma frequencies missed the measured ones by 13% in the median and were mostly too high, most of all in the magnets Fe and FeSn, at 1.7 and 2.6 times the measured."}, "notes": ["BoltzTraP2 interpolated the bands from 364 irreducible k-points. The sums over the Fermi surface are at 300 K, without spin–orbit coupling. The plasma frequency is Drude's, unscreened. All electrons are taken to have one mean free path λ, which isn't calculated. Correlations that make electrons heavier are left out.", "These are the figures of the magnetic order that is given, and can change much with that order.", "The remaining notes are on the crystal's structure and ground state.", "r²SCAN puts the magnetic metals Cr, Fe and Co too low in energy beside many of their compounds, so one that has been made can seem unstable, most of all where that element is among its competing phases.", "r²SCAN can give a metal moments that are too large, or that the real one lacks, and can choose the wrong order."], "caution": "The crystal's structure or ground state is in some doubt; see the notes after the results.", "values": {"plasma_frequency_eV": 1.41, "rms_fermi_velocity_1e5_m_per_s": 1.77, "resistivity_times_mean_free_path_1e-16_ohm_m2": 48.3, "lowest_plasma_frequency_eV": 0.44, "highest_plasma_frequency_eV": 2.15, "resistivity_times_mean_free_path_along_best_axis_1e-16_ohm_m2": 22.4, "resistivity_times_mean_free_path_along_worst_axis_1e-16_ohm_m2": 302}, "structure": {"cell": {"a": 3.465, "b": 6.725, "c": 11.756}, "sites": [["Mg", "2a", 0, 0, 0], ["Co", "2a", 0, 0, 0.4527], ["Co", "2b", 0.5, 0, 0.7841], ["Co", "4d", 0, 0.1871, 0.2507], ["Co", "4e", 0.5, 0.2108, 0.5916], ["As", "2a", 0, 0, 0.6528], ["As", "4e", 0.5, 0.2282, 0.398], ["P", "2b", 0.5, 0, 0.1745]], "relaxed_in": "r²SCAN", "starting_structure": "a calculated one from the Open Quantum Materials Database"}, "ground_state": {"method": "r²SCAN", "program": "dft", "energy_above_hull_meV_per_atom": 78, "magnetic_order": "antiferromagnetic", "kind_of_order_is_decided_in_this_method": false}, "notes_on_the_results": {"notes": ["The plasma frequency is 2.15 eV along a, 1.06 along b and 0.44 along c, with a root mean square of 1.41. On their own k-mesh, these sums have 0.30 states per eV and atom at the Fermi level.", "The resistivity times λ is 22.4 × 10⁻¹⁶ Ω m² along a, 70.2 along b and 302 along c, with a harmonic mean of 48.3.", "The remaining notes are on the crystal's structure and ground state.", "The magnetic order is undecided, since the lowest states are too close to rank with confidence."]}, "run_times": {"this_property": ["r²SCAN single point with band energies, 6 runs (22 atoms, 300 k-points, spin-polarised): from 70 s (bands at 60 k-points) to 4.8 min (bands at 140 k-points) on 16 vCPUs, summing to 16 min.", "BoltzTraP2, band interpolation and Boltzmann transport, 3 runs (22 atoms, 18 bands): from 3 s (60 irreducible k-points) to 6 s (364 irreducible k-points) on 4 vCPUs (AMD EPYC), summing to 13 s.", "Together these used 4.2 vCPU-hours."]}}